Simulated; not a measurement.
{"subject": "Segregation of Cl in place of Co to the coincidence interface of Si-terminated CoSi2(111) with β-Si3N4(0001)", "series": ["Guests in place of Co at the coincidence interface of Si-terminated CoSi2(111) with β-Si3N4(0001), in which the guest changes", "Cl in place of Co at the interfaces of CoSi2 (fluorite), in which the other material or the faces that meet changes"], "method": "Plane-wave PAW r²SCAN, at a cutoff of 510 eV, with no spin–orbit coupling, zero-point energy or entropy. The periodic cell has 116 sites and one guest for every 0.49 nm² of the interface, 7.5 Å from its images. Its size is fixed, and its second interface, whose atoms are held, is 15.3 Å away across the CoSi2. The learned potential PET-MAD proposed forms at the interface from 24 starts. r²SCAN relaxed 2 of those forms, mostly the likeliest to be lowest. The perfect crystal, in a cell of 96 sites, was searched likewise. Throughout, the perfect crystal included, the guest replaces one Co atom. It may prefer another sort of site, which isn't compared here. A guest beside a vacancy wasn't tried, and a large one may lie lower there. Nor was it tried on the sites of the Si3N4 or inside that, where it may lie lower. Relaxations ran to 0.015 eV/Å, looser than the program's default, on 6 k-points with a Gaussian smearing of 0.25 eV. Each energy is a single point on 42 k-points, at a smearing of 0.15 eV, with a search for lower electronic states, extrapolated to no smearing. In those the program solves a few k-points and interpolates to the rest, which isn't its default, and the search's trials take a coarser mesh. The other cells' meshes are about as dense. The other methods are such single points on r²SCAN's lowest structures, scaled to their own volume of CoSi2: PBEsol (480 eV, lengths × 0.9993) and RPBE (480 eV, lengths × 1.0144). Neighbours are an element's atoms up to 1.25 times as far as its nearest. A segregation energy is a form's energy less that of the guest's lowest form in the perfect crystal, so a negative one means that the interface binds it. Whether the guest would dissolve or precipitate isn't tested.", "known_errors": "In our tests on 6 cases at interfaces, twice the area moved the lowest segregation energy by 0.04 eV on average (8% of the mean size, and at most 0.11 eV), and the change in the work of separation by 0.07 eV on average (8% of the mean size, and at most 0.18 eV). Harder searches on other potentials found a form over 0.05 eV lower, in the bulk or at the interface, in none of 20 random cases, and on the faces in 4 of 20. None of those tests had a compound wire or SiO2. ", "lab_check": "Too few measurements could be compared to pass or fail our segregation energies at interfaces. Against the only one, a loosely measured enthalpy at Al's interface with Al₂O₃, r²SCAN bound the guest too weakly, by 57% of the measured size.", "clean_interface": {"method": "r²SCAN", "surface_cells_of_wire_and_partner": [4, 1], "angle_between_their_shortest_lattice_vectors_deg": 0.0, "wire_strain_percent": 0, "partner_principal_strains_percent": [-1.2, -1.2], "wire_thickness_A": 15.3, "partner_thickness_A": 11.9, "wire_atoms_in_a_full_layer": 12, "wire_atoms_added_at_the_interface": 0, "wires_outer_layers": [{"atoms": 12, "spacing_from_the_partners_first_layer_A": 2.38}], "pairs_across_the_interface": {"Co-N": {"shortest_A": 2.93}, "Co-Si": {"shortest_A": 2.3, "within_2.84_A": {"pairs_per_nm2": 6.1, "mean_A": 2.3}}, "Si-N": {"shortest_A": 1.77, "within_2.18_A": {"pairs_per_nm2": 8.2, "mean_A": 1.8}}, "Si-Si": {"shortest_A": 2.6, "within_2.66_A": {"pairs_per_nm2": 6.1, "mean_A": 2.6}}}, "a_layer_of_the_wire": "It has 3 planes, over which its values are means. The outermost plane is 1.64 Å from the partner's first layer.", "work_of_separation_J_m2": 3.08, "work_of_parting_one_layer_within_the_wire_J_m2": 3.13, "found_by": "learned potentials' searches over translations and the number of the wire's formula units, with the lowest forms relaxed in r²SCAN. The orientation and termination were chosen, and the interface was kept sharp."}, "doubts": ["Some of these results are doubtful; see the notes after them."], "in_the_perfect_crystal": [{"form": "in place of Co", "r²SCAN": {"site_without_the_guest": {"neighbours": "8 Si at a mean 2.30 Å", "Voronoi_volume_A3": 10.6}, "guest_to_neighbours_A": {"Si": [2.61, 2.61, 2.61, 2.61, 2.61, 2.61, 2.61, 2.61]}, "guest_Voronoi_volume_A3": 15.3, "largest_move_of_the_host_A": 0.31, "guest_Bader_charge_e": -0.88}}], "at_the_interface": [{"form": "in place of Co, 0.4 Å from the plane (the roomiest site)", "such_places_per_nm2": 2.04, "r²SCAN": {"site_without_the_guest": {"neighbours": "7 Si at a mean 2.32 Å", "Voronoi_volume_A3": 12.5}, "guest_off_that_site_A": 1.25, "guest_to_neighbours_A": {"Si": [2.27, 2.38, 2.53], "N": [2.75, 2.8, 2.81, 2.85]}, "guest_Voronoi_volume_A3": 16.3, "largest_move_of_the_host_A": 0.23, "guest_Bader_charge_e": -0.83, "segregation_energy_eV": -1.38}}, {"form": "in place of Co, 1.5 Å from the plane (the tightest site)", "such_places_per_nm2": 6.13, "r²SCAN": {"site_without_the_guest": {"neighbours": "8 Si at a mean 2.31 Å and 2 N at a mean 3.04 Å", "Voronoi_volume_A3": 10.7}, "guest_off_that_site_A": 0.53, "guest_to_neighbours_A": {"Si": [2.38, 2.5, 2.57, 2.59, 2.62, 2.62, 2.66, 2.9], "N": [2.87, 3.04]}, "guest_Voronoi_volume_A3": 15.1, "largest_move_of_the_host_A": 0.69, "guest_Bader_charge_e": -0.91, "segregation_energy_eV": -0.06}}], "lowest_form": {"segregation_energy_eV": {"r²SCAN": -1.38, "PBEsol": -1.38, "RPBE": -1.22}, "agreement": "The methods agree on the sign. In r²SCAN, PBEsol and RPBE the interface binds the guest. They span 0.16 eV, or 12% of the largest."}, "cohesion": {"method": "The cell is parted between its two materials by 13 Å of vacuum, with a dipole correction, and relaxed. The change in the work of separation is the guest's energy on the faces less that in its lowest form at the interface (Rice and Wang's measure), so a positive one strengthens it and a negative one embrittles it. This is ideal brittle parting, with no plasticity, and it matters only as far as the guest gathers there. r²SCAN relaxed 2 of the potential's forms on the faces. The two materials stay joined at the cell's second interface.", "lab_check": "This sort missed its lab check, of the sign of a guest's effect on adhesion. With the guest in the lowest form that counted on either face, r²SCAN (in some cases r²SCAN+rVV10) had the right sign in 12 of 13 cases where it lowers a measured adhesion, and in 6 of 11 where it raises one (3 of 11 before we found values on oxides' faces unsound, and stopped counting them). With the guest kept on the wire's face those were 9 of 13 and 9 of 11. Most of the measurements are loose, and a bare face can be far more reactive than a real one.", "doubts": ["Some of these results are doubtful; see the notes after them."], "with_the_guest_on_the_face_of_the_wire": {"form": "1.8 Å beyond the outermost plane of the face of CoSi2, with one Co site left empty 2.8 Å away", "r²SCAN": {"site_without_the_guest": {"neighbours": "7 Si at a mean 2.29 Å"}, "guest_off_that_site_A": 2.8, "guest_to_neighbours_A": {"Si": [2.09]}, "largest_move_of_the_host_A": 0.17, "guest_Bader_charge_e": -0.77, "change_in_work_function_eV": 0.02, "segregation_energy_eV": -3.8}, "change_in_work_of_separation_eV_per_guest": {"r²SCAN": -2.42, "PBEsol": -2.0, "RPBE": -2.4}, "at_this_coverage": {"r²SCAN": {"J_m2": -0.79, "percent_of_the_clean_work": -25.7}}, "agreement": "The methods agree on the sign. In r²SCAN, PBEsol and RPBE it lowers the work of separation of the interface. They span 0.42 eV, or 17% of the largest."}, "with_the_guest_on_the_face_of_the_other_material": {"form": "1.6 Å beyond the outermost plane of the face of Si3N4, with one Co site left empty on the other face", "r²SCAN": {"site_without_the_guest": {"neighbours": "7 Si at a mean 2.29 Å"}, "guest_to_neighbours_A": {"Si": [2.03]}, "largest_move_of_the_host_A": 0.4, "guest_Bader_charge_e": -0.77, "change_in_work_function_eV": 1.91, "segregation_energy_eV": -3.46}, "change_in_work_of_separation_eV_per_guest": {"r²SCAN": -2.08, "PBEsol": -1.66, "RPBE": -2.13}, "at_this_coverage": {"r²SCAN": {"J_m2": -0.68, "percent_of_the_clean_work": -22.1}}, "agreement": "The methods agree on the sign. In r²SCAN, PBEsol and RPBE it lowers the work of this parting, which isn't the easiest. They span 0.47 eV, or 22% of the largest."}, "notes_on_the_results": {"doubts": ["In r²SCAN, on the faces, the final single point has forces of up to 0.58 eV/Å, so the form may lie somewhat lower.", "So its faces are metastable, and the value of a guest that disturbs them is unsure by up to about 0.8 eV.", "The bare Si3N4 is rough and soft. "]}}, "structure": {"about": "The lowest form at the interface, relaxed in r²SCAN, in Å, from the guest outwards. The interface is normal to z.", "cell": [[7.517, 0.0, 0.0], [-3.759, 6.51, 0.0], [3.759, -2.17, 27.273]], "atoms": "Cl 0.00 0.00 0.00; Si -0.15 2.25 -0.22; Si -1.79 -1.53 -0.33; Si 2.25 -1.11 -0.33; N -0.82 2.22 1.40; N 0.08 -0.11 2.80; N -1.38 -2.05 1.32; N 2.48 -0.48 1.32; Si -1.80 1.16 -1.99; Si 2.09 0.76 -1.99; Si -0.11 -2.35 -1.96; Si -0.08 1.59 2.80; Si -1.29 -1.13 2.76; Si 1.63 -0.82 2.77; Co 1.77 2.81 -1.07; Si 0.13 -0.15 -3.49; Co -3.34 -0.17 -1.08; Si -3.48 0.22 1.20; Si 2.19 2.76 1.22; Co 1.82 -3.14 -1.06; N -2.67 -0.11 2.71; N 1.51 2.23 2.73; N 1.38 -2.51 2.74; Si -2.24 3.13 1.23; Si -3.69 2.01 -0.67; N -3.67 2.02 1.21; Co -1.71 1.01 -4.17; Co 2.04 0.88 -4.22; Co 0.03 -2.31 -4.19; N -0.89 2.10 4.23; N -1.33 -2.08 4.20; N 2.49 -0.38 4.20; Si 3.86 -2.33 -1.94; Si -3.57 -0.17 -3.45; Si -1.80 3.21 -3.45; Si 0.16 2.03 -5.01; Si -3.47 0.34 4.18; Si -1.80 -1.19 -5.00; Si 2.29 2.72 4.19; Si 1.96 -1.27 -5.02; Si 1.45 -3.44 4.20; N 0.09 -0.12 5.67; Si -0.11 1.58 5.68; N -3.66 2.04 4.18; Si -1.28 -1.15 5.67; Si 1.67 -0.79 5.67; Co 3.86 -2.31 -4.23; N -2.67 -0.14 5.64; N 1.46 2.27 5.65; N 1.47 -2.50 5.66; Si -3.63 2.03 -4.97; Si -1.76 0.96 -6.50; Si 1.99 0.94 -6.52; Si 0.09 -2.30 -6.51; Si -5.59 3.05 -3.44; N -0.90 2.07 7.13; N -1.30 -2.08 7.13; N 2.48 -0.36 7.13; Co 0.11 2.03 -7.29; Co -1.78 -1.21 -7.28; Co 1.98 -1.23 -7.29; Si 3.86 -2.31 -6.52; Si 1.46 -3.43 7.11; Si 0.10 -0.14 -8.05; Si 4.06 0.34 7.10; N -3.66 2.05 7.10; Co -3.65 2.03 -7.26; N 0.10 -0.12 8.59; Si -0.09 1.58 8.59; Si -1.28 -1.14 8.59; Si 1.66 -0.81 8.59; Si -1.78 3.12 -8.04; Si -3.65 -0.13 -8.04; N -2.68 -0.14 8.56; N 1.47 2.29 8.57; N 1.50 -2.52 8.57; Si 0.08 2.04 -9.57; Si -1.76 -1.24 -9.57; Si 2.00 -1.19 -9.57; Si 6.04 -3.79 7.11; Si -5.53 3.12 -8.04; N -0.87 2.04 10.05; N -1.29 -2.05 10.05; N 2.46 -0.36 10.05; Co 0.10 -0.13 -10.35; Si -3.65 2.04 -9.56; Si 1.48 -3.48 10.01; Si 4.01 0.35 10.01; N -3.66 2.05 10.01; Co -3.61 -0.12 -10.35; Co -1.81 3.16 -10.35; Si -1.74 0.99 -11.11; Si 1.99 0.90 -11.11; Si 0.05 -2.28 -11.11; N 0.10 -0.12 11.56; Si -0.06 1.69 11.56; Si -1.39 -1.17 11.56; Si 1.75 -0.89 11.56; N 1.52 2.33 11.45; N 1.51 -2.58 11.45; Si 3.86 -2.30 -11.02; Co -5.55 3.08 -10.34; Si 6.07 -3.75 10.01; N 4.78 -0.12 11.45; Si 0.10 -0.12 -12.69; Si -3.49 -0.12 -12.60; Si -1.87 3.28 -12.60; Si 0.10 -0.12 13.43; Si 1.88 -3.21 13.07; Co -1.63 1.18 -13.45; Co 2.09 0.72 -13.45; Si 4.05 -0.12 13.07; Co 0.10 4.22 -13.27; Si -5.62 2.98 -12.60; Co -3.93 4.24 -13.45; Si 5.64 -3.55 13.07"}, "notes_on_the_results": {"doubts": ["This cell is only 7.5 Å wide, so its energies depend on the coverage. "]}, "run_times": ["relaxations with the learned potential PET-MAD, which propose the guest's sites, 3 runs (96 to 116 atoms): 84 to 220 s each on 16 vCPUs (AMD EPYC).", "r²SCAN relaxation, 11 runs (96 to 116 atoms): 70 to 323 s each on 8 vCPUs (AMD EPYC).", "r²SCAN single point, with a search for lower electronic states, in the DFT code, 5 runs (96 to 116 atoms): 468 to 1,033 s each on 8 vCPUs (AMD EPYC).", "PBEsol stresses of the perfect crystal, for its lattice, in the DFT code (3 atoms): 6 s on 16 vCPUs (AMD EPYC).", "PBEsol single point, with a search for lower electronic states, in the DFT code, 5 runs (96 to 116 atoms): 275 to 1,095 s each on 8 vCPUs (AMD EPYC, Intel Xeon).", "RPBE stresses of the perfect crystal, for its lattice, in the DFT code (3 atoms): 6 s on 16 vCPUs (AMD EPYC).", "RPBE single point, with a search for lower electronic states, in the DFT code, 5 runs (96 to 116 atoms): 225 to 1,140 s each on 8 vCPUs (AMD EPYC, Intel Xeon).", "r²SCAN single point, with a search for lower electronic states, in the DFT code (116 atoms): 40 s on one H200.", "r²SCAN single point, with a search for lower electronic states, in the DFT code, 2 runs (116 atoms): 791 to 918 s each on 16 vCPUs (Intel Xeon).", "PBEsol single point, with a search for lower electronic states, in the DFT code, 2 runs (116 atoms): 23 to 33 s each on one H200.", "RPBE single point, with a search for lower electronic states, in the DFT code, 2 runs (116 atoms): 22 to 31 s each on one H200."]}